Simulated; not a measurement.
{"formula": "MnPdGe", "space_group": "P-62m", "property": "phonon spectrum", "method": {"name": "harmonic phonons by finite displacements in r²SCAN", "program": "The DFT code for the forces and phonopy 4.13 for the interpolation, with our own scripts for the force constants and sums", "known_error": "In our tests on crystals that r²SCAN makes magnetic metals, the highest optical frequency at Γ, without any longitudinal shift, was typically 4% from the measured one and at worst 19% (12 crystals), but it gave a stable ferromagnet (hcp Co) a large imaginary mode in two programs."}, "notes": ["The force constants are from frozen waves at 6 distinct wavevectors, on a superlattice that is at least 13 Å across. The softest waves were calculated again with more k-points.", "The electrons are smeared by 0.15 eV, which weakens any anomaly that comes from the Fermi surface.", "The sums over the modes are given whether or not the crystal survives to each temperature, and leave out anharmonicity, thermal expansion, the electrons' part and the spins' part.", "The k-points can move a metal's low modes far: in our tests a denser mesh raised one by half in one metal, and made a large imaginary one real in another.", "An instability that the Fermi surface causes between the calculated wavevectors could be missed, as could a weak one to a uniform strain.", "The Debye temperature is that of a Debye spectrum with the same mean frequency, and can lie far from the usual one, which rests on the sound waves.", "The dispersion's lines are in the reciprocal axes of the conventional cell, and run from Γ up to the wave that doubles the primitive cell. A point with * is interpolated, which is least sure for the lowest branches, and can make a real mode imaginary.", "The remaining notes are on the crystal's structure and ground state.", "r²SCAN can give a metal moments that are too large, or that the real one lacks, and can choose the wrong order.", "r²SCAN's large moments on Mn made several metals' volumes over 5% too large in our tests."], "structure": {"cell": {"a": 6.617, "c": 3.653}, "sites": [["Mn", "3f", 0.4112, 0, 0], ["Pd", "3g", 0.7396, 0, 0.5], ["Ge", "1a", 0, 0, 0], ["Ge", "2d", "1/3", "2/3", 0.5]], "relaxed_in": "r²SCAN", "starting_structure": "a measured one from the Crystallography Open Database"}, "values": {"has_imaginary_modes": false, "highest_frequency_cm-1": 269, "optical_frequencies_at_gamma_cm-1": [68, 68, 92, 97, 97, 114, 114, 121, 124, 130, 150, 150, 151, 151, 159, 190, 193, 203, 203, 230, 230, 234, 234, 241], "frequencies_at_zone_boundary_cm-1": {"L": [22, 26, 73, 83, 87, 89, 97, 104, 107, 126, 131, 136, 136, 142, 145, 166, 167, 169, 175, 178, 200, 206, 224, 230, 237, 241, 269], "A": [30, 30, 70, 72, 72, 117, 117, 123, 123, 128, 128, 133, 134, 134, 135, 138, 138, 158, 181, 187, 208, 208, 221, 221, 247, 247, 268], "M": [52, 53, 60, 73, 77, 95, 106, 107, 119, 122, 123, 127, 130, 140, 141, 144, 154, 167, 172, 183, 201, 202, 229, 230, 233, 237, 241]}, "dispersion_cm-1": {"(ζ, 0, 0)": {"ζ = 0": [0, 0, 0, 68, 68, 92, 97, 97, 114, 114, 121, 124, 130, 150, 150, 151, 151, 159, 190, 193, 203, 203, 231, 231, 234, 234, 241], "ζ = 1/4*": [33, 34, 64, 66, 74, 86, 96, 101, 116, 118, 120, 125, 131, 146, 147, 153, 157, 161, 178, 189, 202, 203, 229, 230, 234, 236, 241], "ζ = 1/2": [52, 53, 60, 73, 77, 95, 106, 107, 119, 122, 123, 127, 130, 140, 141, 144, 154, 167, 172, 183, 201, 202, 229, 230, 233, 237, 241]}, "(ζ, ζ, 0)": {"ζ = 0": [0, 0, 0, 68, 68, 92, 97, 97, 114, 114, 121, 124, 130, 150, 150, 151, 151, 159, 190, 193, 203, 203, 231, 231, 234, 234, 241], "ζ = 1/3*": [54, 56, 70, 70, 85, 85, 108, 108, 121, 121, 121, 134, 136, 136, 147, 147, 148, 155, 178, 178, 202, 202, 231, 232, 234, 234, 241], "ζ = 1/2": [52, 53, 60, 73, 77, 95, 106, 107, 119, 122, 123, 127, 130, 140, 141, 144, 154, 167, 172, 183, 201, 202, 229, 230, 233, 237, 241]}, "(0, 0, ζ)": {"ζ = 0": [0, 0, 0, 68, 68, 92, 97, 97, 114, 114, 121, 124, 130, 150, 150, 151, 151, 159, 190, 193, 203, 203, 231, 231, 234, 234, 241], "ζ = 1/4": [46, 46, 62, 62, 84, 95, 99, 99, 109, 121, 121, 127, 135, 145, 145, 149, 149, 171, 173, 190, 205, 205, 227, 227, 240, 240, 259], "ζ = 1/2": [30, 30, 70, 72, 72, 117, 117, 123, 123, 128, 128, 133, 134, 134, 135, 138, 138, 158, 181, 187, 208, 208, 221, 221, 247, 247, 268]}}, "density_of_states": {"bin_width_cm-1": 20, "percent_of_modes": [0, 3, 4, 9, 9, 8, 15, 14, 9, 3, 7, 13, 4, 2]}, "mean_frequency_cm-1": 146, "mean_frequency_by_element_cm-1": {"Mn": 143, "Pd": 121, "Ge": 173}, "debye_temperature_of_the_mean_frequency_K": 280, "widest_gap_cm-1": 12, "branch_groups": [{"branches": 20, "range_cm-1": [0, 193], "kinetic_energy_percent": {"Mn": 41, "Pd": 37, "Ge": 21}}, {"branches": 2, "range_cm-1": [200, 208], "kinetic_energy_percent": {"Ge": 61, "Mn": 20, "Pd": 19}}, {"branches": 5, "range_cm-1": [220, 269], "kinetic_energy_percent": {"Ge": 70, "Pd": 22}}], "zero_point_energy_meV_per_atom": 27.1, "vibrational_free_energy_meV_per_atom": {"50 K": 26, "100 K": 22, "200 K": -1, "298 K": -34, "600 K": -179, "1000 K": -432}, "vibrational_entropy_J_per_K_mol_atoms": {"50 K": 4.7, "100 K": 13.8, "200 K": 27.8, "298 K": 37.1, "600 K": 54.1, "1000 K": 66.7}, "isochoric_heat_capacity_J_per_K_mol_atoms": {"50 K": 8.7, "100 K": 17.3, "200 K": 22.5, "298 K": 23.8, "600 K": 24.6, "1000 K": 24.8}, "isochoric_specific_heat_at_298_K_J_per_g_K": 0.305, "mean_on_site_force_constant_N_per_m": {"Mn": 71, "Pd": 115, "Ge": 148}, "rms_displacement_along_one_axis_at_298_K_Å": {"Mn": 0.102, "Pd": 0.111, "Ge": 0.1}, "rms_displacement_along_one_axis_at_0_K_Å": {"Mn": 0.049, "Pd": 0.042, "Ge": 0.043}, "rms_displacement_by_axis_at_298_K_Å": {"Mn": {"c": 0.093, "perpendicular to c": 0.106}, "Pd": {"c": 0.147, "perpendicular to c": 0.088}, "Ge": {"c": 0.09, "perpendicular to c": 0.105}}}, "ground_state": {"method": "r²SCAN", "program": "dft", "energy_above_hull_meV_per_atom": 0, "magnetic_order": "ferromagnetic"}, "notes_on_the_results": {"notes": ["The zone's boundary is listed only where a wave doubles the cell. The softest mode there has 57% of its kinetic energy on Pd, 32% on Ge and 11% on Mn. Ge moves furthest.", "The forces are those of its calculated ferromagnetic order at 0 K."]}, "run_times": {"this_property": ["r²SCAN single point, 49 runs (spin-polarised): from 22 s (9 atoms, 1,024 k-points) to 23 min (36 atoms, 256 k-points) on 16 vCPUs, summing to 4.1 h.", "phonopy, phonon spectrum and thermal properties from given force constants (9 atoms): 2 s on 4 vCPUs (AMD EPYC).", "phonopy, phonon density of states from given force constants (9 atoms): 2 s on 4 vCPUs (AMD EPYC).", "phonopy, phonon dispersion from given force constants (9 atoms): 2 s on 4 vCPUs (AMD EPYC).", "Together these used 66 vCPU-hours."]}}